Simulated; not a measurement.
{"formula": "ReAlGe", "space_group": "I4mm", "property": "lattice thermal conductivity", "of": {"temperature_K": 300}, "method": {"name": "the phonons' Boltzmann equation with three-phonon, four-phonon and isotope scattering, and wave-like tunnelling between branches, on forces from r²SCAN", "program": "The DFT code, phono3py 4.13 and FourPhonon 1.3, with our own scripts for the force constants", "known_error": "In our test of r²SCAN near 300 K on 44 crystals that are bonded in three dimensions, it lay typically 13% above single crystals' measured values and 50% above polycrystals', and one in ten was off by a factor of 2."}, "notes": ["The conductivity is a mean over directions, for the perfect lattice as it is at 0 K, whether or not that survives to this temperature.", "The force constants were fitted to the forces in 114 randomly displaced supercells, without the long-range forces of Born charges, for which the crystal's gap in r²SCAN is too narrow.", "The strongest bonds set the cubic forces' share, which says little of a loosely held atom.", "The carriers' medians are weighted by the heat that each mode carries, and that of the free path needn't be the product of the other two. These medians follow whichever modes still carry the heat, so more scattering can raise them.", "Branches are counted from the lowest at each wavevector.", "The phonons' mesh has 6,174 wavevectors, and a listed mode's share of the heat is that of all its equivalent wavevectors together. The modes nearest Γ also stand for the longer waves that the mesh misses, so their shares, and those of the lowest frequencies, depend on the mesh.", "The grains' walls are taken to scatter every phonon. The values by axis within one grain include tunnelling.", "The crystal is taken as perfectly ordered, and any mixing of its elements on one kind of site, as in a solid solution, would usually lower the conductivity, and greatly if their masses differ widely.", "Wavevectors q are in the reciprocal axes of the conventional cell.", "The values leave out spin–orbit coupling.", "The remaining notes are on the crystal's structure and ground state.", "In an intermetallic compound, boride, carbide or silicide of a transition metal, the gap in r²SCAN can be too wide as well as too narrow.", "With spin–orbit coupling a gap in r²SCAN is usually too narrow, so it needn't be nearer the real one than the gap without."], "values": {"conductivity_W_per_m_K": 21, "conductivity_by_axis_W_per_m_K": {"a": 22, "b": 22, "c": 18}, "isotopically_pure_conductivity_W_per_m_K": 21, "conductivity_in_100_nm_grains_W_per_m_K": 13, "conductivity_by_axis_within_one_100_nm_grain_W_per_m_K": {"a": 13, "b": 13, "c": 11}, "frequency_below_which_heat_is_carried_in_100_nm_grains_cm-1": {"50%": 116, "90%": 180}, "percent_of_heat_by_the_lowest_three_branches_in_100_nm_grains": 89, "lattice_thermal_diffusivity_mm2_per_s": 8.0, "isochoric_heat_capacity_MJ_per_m3_K": 2.61, "heat_carriers": {"median_free_path_nm": 58, "median_speed_km_per_s": 3.0, "median_lifetime_ps": 19, "percent_of_heat_capacity_that_carries_half_the_heat": 3.1}, "frequency_below_which_heat_is_carried_cm-1": {"50%": 105, "90%": 155}, "percent_of_heat_by_frequency_cm-1": {"0 to 20": 2, "20 to 40": 8, "40 to 60": 8, "60 to 80": 12, "80 to 100": 16, "100 to 120": 19, "120 to 140": 17, "140 to 160": 10, "160 to 180": 2, "180 to 200": 1, "over 200": 5}, "percent_of_heat_by_branch": {"1": 35, "2": 28, "3": 31, "4": 1, "5": 1, "6": 2, "7 to 9": 3}, "modes_that_carry_the_most_heat": [{"branch": 3, "at": "q = (1/21, 0, 0)", "equivalent_wavevectors": 4, "frequency_cm-1": 30, "speed_km_per_s": 6.0, "lifetime_ps": 160, "percent_of_heat": 3.0}, {"branch": 3, "at": "q = (2/21, 1/21, 1/7)", "equivalent_wavevectors": 16, "frequency_cm-1": 77, "speed_km_per_s": 5.6, "lifetime_ps": 31, "percent_of_heat": 1.4}, {"branch": 3, "at": "q = (1/21, 0, 1/7)", "equivalent_wavevectors": 8, "frequency_cm-1": 48, "speed_km_per_s": 6.0, "lifetime_ps": 34, "percent_of_heat": 1.2}, {"branch": 2, "at": "q = (1/21, 0, 0)", "equivalent_wavevectors": 4, "frequency_cm-1": 20, "speed_km_per_s": 4.0, "lifetime_ps": 150, "percent_of_heat": 1.2}, {"branch": 1, "at": "q = (1/21, 1/21, 0)", "equivalent_wavevectors": 4, "frequency_cm-1": 23, "speed_km_per_s": 3.3, "lifetime_ps": 180, "percent_of_heat": 0.9}, {"branch": 3, "at": "q = (2/21, 0, 1/7)", "equivalent_wavevectors": 8, "frequency_cm-1": 70, "speed_km_per_s": 5.7, "lifetime_ps": 36, "percent_of_heat": 0.9}, {"branch": 3, "at": "q = (2/21, 0, 0)", "equivalent_wavevectors": 4, "frequency_cm-1": 58, "speed_km_per_s": 5.6, "lifetime_ps": 65, "percent_of_heat": 0.8}, {"branch": 3, "at": "q = (1/21, 1/21, 1/7)", "equivalent_wavevectors": 8, "frequency_cm-1": 58, "speed_km_per_s": 6.0, "lifetime_ps": 25, "percent_of_heat": 0.8}], "heat_capacity_weighted_anharmonic_linewidth_percent_of_frequency": 0.58, "cubic_forces_at_classical_thermal_displacements_percent_of_harmonic": 12, "four_phonon_percent_of_heat_carrying_phonons_scattering": 5, "tunnelling_percent_of_conductivity": 0}, "structure": {"cell": {"a": 3.24, "c": 8.127}, "sites": [["Re", "2a", 0, 0, 0], ["Al", "2a", 0, 0, 0.3321], ["Ge", "2a", 0, 0, 0.6585]], "relaxed_in": "r²SCAN", "starting_structure": "a calculated one from the Materials Project"}, "ground_state": {"method": "r²SCAN", "program": "dft", "energy_above_hull_meV_per_atom": 0, "magnetic_order": "none"}, "notes_on_the_results": {"notes": ["The conductivity would be 6% higher without four-phonon scattering, and 1% lower in the relaxation-time approximation.", "Our own correction for the longest sound waves, which phono3py's mesh samples poorly, gives 5% of the conductivity.", "By the fitted force constants, the lowest optical mode at Γ is 187 cm⁻¹, moving the atoms mostly perpendicular to c, with 65% of its kinetic energy on Ge and 32% on Re; and the lowest mode of the waves that double the cell, at the zone-boundary point q = (0, 0, 1), is 128 cm⁻¹, moving the atoms mostly perpendicular to c, with 91% of its kinetic energy on Re. A mode can be low because its atoms are heavy, so these shares needn't show which atom is held most loosely.", "A separate calculation of its harmonic spectrum, by frozen waves, found no imaginary mode at its own wavevectors."]}, "run_times": {"this_property": ["Drawing of randomly displaced supercells: 1 s on 4 vCPUs (AMD EPYC).", "r²SCAN single point, 118 runs: from 7 s (18 atoms, 72 k-points) to 71 s (30 atoms, 120 k-points) on 16 vCPUs (Intel Xeon), summing to 36 min.", "phono3py and FourPhonon, phonon Boltzmann transport with three-phonon scattering and randomly sampled four-phonon processes, after a fit of force constants to given forces (3 atoms, 6,174 three-phonon q-points): 6.2 min on 16 vCPUs (Intel Xeon).", "Together these used 11 vCPU-hours."]}}